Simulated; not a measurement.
{"formula": "CaTiO3", "space_group": "Pnma", "property": "barrier to an ion's migration", "of": {"ion": "Ca", "charge": 2, "mechanism": "vacancy", "path": "the easiest that leads in all three directions"}, "method": {"name": "r²SCAN in a supercell, on paths from nudged elastic bands in the learned potential PET-MAD", "program": "The DFT code, with UPET 0.3.1 and ASE 3.30 for the paths", "known_error": "For doubly charged ions in crystals without moments we have compared only four barriers with measurements, which plain r²SCAN missed by 0.1 to 0.3 eV, three of them too low; the highest of those barriers is about 2.7 eV."}, "notes": ["The barrier is the least energy, above the lowest form of one isolated vacancy, at which the hops that were found join into one network in three directions. The energy to make the vacancy, its binding to other defects, and zero-point motion are left out.", "The supercell has 80 atoms and repeats every 10.7 Å, with the crystal's lattice held. The vacancy is made by removing Ca²⁺, against a uniform background charge, so no polaron goes with it.", "The potential's own values and the size corrections come from structures that the learned potential PET-MAD relaxed and DFT didn't. The potential was trained on r²SCAN, and has no notion of charge.", "Each energy has its own size correction, for the strain between the defect and its periodic copies, which the potential finds in a cell of 320 atoms. By a sum over point charges, the charge's interaction with its copies makes the barrier too high by about 0.9 eV divided by the static permittivity, which wasn't calculated.", "Fixed settings of the search for hops, unless a run says otherwise: BFGS relaxes the defect's forms to 0.015 eV/Å or for 150 steps, whichever comes first. A band starts with 5 to 9 images between its ends, and has springs of 1 eV/Å² and the improved tangent. FIRE moves it to 0.3 eV/Å or for 25 steps, and then, with its top image climbing and looser limits for the others, to 0.04 eV/Å or for 80 steps. A band that passes a resting place is split there. A top image that hasn't settled is then moved on its own, by BFGS. A hop is given up if its ends relax to other places, if over 0.12 eV/Å is left on its top image, or if an atom jumps over 2.2 Å between images. In a larger cell BFGS relaxes each form and saddle to 0.01 eV/Å or for 110 steps, with a saddle kept from moving along its band. Any band still running 120 minutes into the search is stopped, and so is any relaxation at 180 minutes.", "Fixed settings of DFT's correction of a hop: it takes up to 10 quasi-Newton steps, which start from the potential's force constants and move no atom over 0.2 Å. They end once the next is predicted to change the energy by under 0.02 eV, or 0.06 after the last that is allowed, and that change is added. A saddle whose first forces reach 0.15 eV/Å (rms) is also tested by a step off it.", "The remaining notes are on the crystal's structure and ground state.", "The gap in r²SCAN is typically 20 to 30% too narrow, by our tests."], "caution": "Some of these results are doubtful; see the notes after them.", "structure": {"cell": {"a": 5.451, "b": 7.624, "c": 5.362}, "sites": [["Ca", "4c", 0.0419, 0.25, 0.4912], ["Ti", "4a", 0, 0, 0], ["O", "4c", 0.481, 0.25, 0.5768], ["O", "8d", 0.21, 0.5403, 0.7094]], "relaxed_in": "r²SCAN", "starting_structure": "a measured one from the Crystallography Open Database"}, "values": {"barrier_in_all_three_directions_eV": 3.11, "hops_calculated_in_DFT": [{"between": "two Ca sites", "length_Å": 3.89, "direction": "along ⟨101⟩", "saddle_above_the_lowest_form_eV": 2.99}, {"between": "two Ca sites", "length_Å": 3.84, "saddle_above_the_lowest_form_eV": 3.11}], "neighbours_of_the_moving_ion": {"at_the_limiting_saddle": "4 O at 2.10 to 2.21 Å and 4 Ti at 2.86 Å", "nearest_other_atom_there": "O at 2.91 Å", "nearest_O_there_had_they_not_moved": "1.63 to 2.24 Å", "nearest_O_when_it_is_on_its_lattice_site": "8 at 2.34 to 2.67 Å"}, "size_correction_in_the_barrier_eV": -0.14, "by_the_learned_potential_alone": {"barrier_in_all_three_directions_eV": 3.23, "energies_along_the_limiting_hop_without_size_correction_eV": [0.0, 0.37, 1.24, 2.5, 3.37, 2.53, 1.25, 0.39, 0.01], "limiting_hop_bows_by_Å": 0.1}}, "ground_state": {"method": "r²SCAN", "program": "dft", "energy_above_hull_meV_per_atom": 0, "magnetic_order": "none"}, "notes_on_the_results": {"notes": ["On the potential's vacancy and saddle, r²SCAN found forces of 0.06 eV/Å (rms). Relaxing them in r²SCAN moved atoms by up to 0.07 Å. That took 1 step for the vacancy and 1 step for the saddle.", "The easiest path, which crosses the crystal along a, takes 2.99 eV, by a calculation that rests partly on structures which only the potential relaxed.", "The potential's own barrier is rough, as any over 3 eV is, since a potential learns few cells that are so squeezed.", "In the supercell the potential has 3.06 eV for the saddle that limits its own easiest path, and on the same structures, with no atom moved, a second potential, PET-OMat, has 3.02 eV.", "The search follows a limited number of forms and hops, and can miss a lower path. Of 6 candidate hops, 3 were followed to a saddle."]}, "run_times": {"this_property": ["The learned potential PET-MAD, relaxations and nudged elastic bands for a vacancy's hops (79 atoms, at least 3 paths, minima and saddles relaxed again with 319 atoms): 5.1 min on 16 vCPUs (AMD EPYC).", "The learned potential PET-MAD, finite-difference Hessian to precondition DFT's steps, 3 runs (79 atoms): 87 to 98 s each on 4 vCPUs (AMD EPYC), summing to 4.6 min.", "r²SCAN single point, 6 runs (79 atoms, 1 k-point, charged cell): 63 to 71 s each on 4 vCPUs (Intel Xeon), summing to 6.8 min.", "Together these used 2.1 vCPU-hours."]}}